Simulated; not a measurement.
{"formula": "C7H8N2O8", "space_group": "P-1", "property": "band gap", "method": {"name": "HSE06, without phonons or spin–orbit coupling, but for the values that name the coupling", "program": "dft", "known_error": "In our tests on crystals of molecules or rare-gas atoms, HSE06's gap was 2 to 4.6 eV narrower than our G₀W₀'s and 3.8 narrower than one measured band gap, though 0.3 above one edge of absorption."}, "notes": ["HSE06's band edges were sought on its k-mesh, at points where the ground state's bands lie at or near their edges, and where its own levels pointed to a narrower gap. So a place that symmetry doesn't fix is usually taken from those bands, and is only rough.", "Coordinates of k are in the reciprocal axes of the conventional cell."], "values": {"band_gap_eV": 4.02, "gap_type": "indirect, but nearly direct", "valence_top_at": "near k = (0.3, 0.11, −0.15)", "conduction_bottom_at": "Γ", "least_direct_gap_eV": 4.03, "least_direct_gap_at": "zone-boundary point k = (0, 0, 0.5)", "band_gap_with_spin_orbit_eV": 4.02}, "structure": {"cell": {"a": 5.095, "b": 6.6, "c": 13.598, "alpha": 93.45, "beta": 91.92, "gamma": 103.39}, "sites": [["C", "2i", 0.0543, 0.2499, 0.4093], ["C", "2i", 0.0838, 0.6201, 0.1131], ["C", "2i", 0.1185, 0.2564, 0.3019], ["C", "2i", 0.1506, 0.4453, 0.1663], ["C", "2i", 0.2777, 0.1327, 0.2582], ["C", "2i", 0.3235, 0.3315, 0.1255], ["C", "2i", 0.3382, 0.9504, 0.3076], ["H", "2i", 0.1514, 0.1846, 0.8853], ["H", "2i", 0.2005, 0.9106, 0.9746], ["H", "2i", 0.2242, 0.8268, 0.5017], ["H", "2i", 0.2031, 0.4566, 0.6957], ["H", "2i", 0.3094, 0.3934, 0.5933], ["H", "2i", 0.3774, 0.9628, 0.8836], ["H", "2i", 0.414, 0.3662, 0.0557], ["H", "2i", 0.4332, 0.2602, 0.7011], ["O", "2i", 0.1126, 0.3098, 0.8495], ["O", "2i", 0.2005, 0.824, 0.5739], ["O", "2i", 0.21, 0.6863, 0.0421], ["O", "2i", 0.235, 0.3241, 0.4707], ["O", "2i", 0.2283, -0.0003, 0.9194], ["O", "2i", 0.2238, 0.8936, 0.3828], ["O", "2i", 0.3594, 0.4224, 0.6638], ["O", "2i", 0.4912, 0.1329, 0.7381], ["N", "2i", 0.0482, 0.407, 0.2541], ["N", "2i", 0.3795, 0.1729, 0.1707]], "relaxed_in": "r²SCAN+rVV10", "starting_structure": "a measured one from the Crystallography Open Database"}, "ground_state": {"method": "r²SCAN+rVV10", "program": "dft", "energy_above_hull_meV_per_atom": 161, "band_gap_eV": 2.81, "magnetic_order": "none"}, "notes_on_the_results": {"notes": ["Spin–orbit coupling doesn't change the gap in r²SCAN on this structure, and so is taken not to change HSE06's.", "The remaining notes are on the crystal's structure and ground state.", "Its volume ends 6% smaller than in the measured structure from which it began. The calculation leaves out thermal and zero-point expansion."]}, "run_times": {"this_property": ["HSE06 single point with band energies (50 atoms, 30 k-points, bands at 7 k-points): 37 s on 32 vCPUs (AMD EPYC).", "r²SCAN single point, 2 runs (50 atoms): 5 s (24 k-points) and 17 s (100 k-points) on 16 vCPUs (AMD EPYC).", "r²SCAN single point with band energies, 2 runs (50 atoms, 24 k-points): 13 s (bands at 53 k-points) and 15 s (bands at 102 k-points) on 16 vCPUs (AMD EPYC).", "r²SCAN+SOC single point with band energies (50 atoms, 24 k-points, with a search for the band edges over many further k-points): 21 s on 16 vCPUs (AMD EPYC).", "Together these used 39 vCPU-minutes.", "Of these, the runs added for a study of the band edges with spin–orbit coupling (methods run: r²SCAN, r²SCAN+SOC) used 19 vCPU-minutes.", "A calculation may also rest on runs that weren't added for it."]}}